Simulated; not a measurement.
{"formula": "KTb(SeO4)2", "space_group": "P-3", "property": "orbital make-up of the electronic states", "method": {"name": "r²SCAN, with Löwdin's projections of the states", "program": "our DFT code", "known_error": "In our tests on 61 crystals, our DFT code and VASP agreed within 0.05 eV on a centre and 1 point on a share nine times in ten, but another choice of orbitals often changes a share by 10 to 60% of itself, and typically moves a centre by 0.1 eV, or by 0.3 for an early metal's d and 0.7 for a metal's p."}, "notes": ["Our DFT code projects the states on free atoms' orbitals, made orthogonal by Löwdin's method, and our own script averages over energy, so counts and shares are approximate.", "A shell's centre is the mean energy of the middle 80% of its filled states, over all its element's atoms, and its marks are the means around their 10% and 90% points. Its count includes its share of the bonds, so a formally empty shell has one too.", "What a shell has below the lowest energy that is counted, as in the 2s bands of N, O and F, is left out, so its count can be short.", "Energies are from the valence-band top, and states are counted down to −12 eV, or −17 for K 3p. A shell may have gaps between its marks, so its centre is a mean and needn't be a level. Weight in a distant band can pull a mark far out, and the centre too.", "The shares of the highest filled and the lowest empty state are means over any states that are degenerate with them. Those within 0.3 eV can differ, since a flatter band nearby can outweigh that state.", "The d shell of Tb is wide enough to take in part of the neighbours' states, so its weight in the filled states can be too high.", "These states are calculated without spin–orbit coupling, which would split Se 4p.", "The remaining notes are on the crystal's structure and ground state.", "Tb is calculated as trivalent, with its 4f electrons held in the core, so their moment and levels are left out. Its PAW file is pslibrary's, regenerated with an added f projector that was set by agreement with VASP.", "Tb's filled 4f level can really lie above the anions' bands, and narrow the gap greatly.", "The gap in r²SCAN is usually too narrow, unless a real 4f level lies inside it."], "caution": "Some of these results are doubtful; see the notes after them.", "structure": {"cell": {"a": 5.484, "c": 7.834}, "sites": [["K", "1a", 0, 0, 0], ["Tb", "1b", 0, 0, 0.5], ["Se", "2d", "1/3", "2/3", 0.2434], ["O", "2d", "1/3", "2/3", 0.0378], ["O", "6g", 0.0973, 0.3555, 0.3189]], "relaxed_in": "r²SCAN", "starting_structure": "a calculated one from the Alexandria database"}, "values": {"filled_shells": {"K 3p": {"electrons_per_atom": 6.0, "centre_eV": -10.72, "lower_mark_eV": -10.8, "upper_mark_eV": -10.7}, "Tb 5d": {"electrons_per_atom": 1.2, "centre_eV": -3.23, "lower_mark_eV": -7.5, "upper_mark_eV": -1.0}, "Se 4p": {"electrons_per_atom": 1.4, "centre_eV": -5.12, "lower_mark_eV": -5.8, "upper_mark_eV": -3.4}, "O 2p": {"electrons_per_atom": 4.9, "centre_eV": -1.93, "lower_mark_eV": -5.6, "upper_mark_eV": -0.2}}, "shares_within_0.3_eV_of_the_valence_band_top_percent": {"O 2p": 97, "Tb 5d": 1, "the rest": 2}, "shares_within_0.3_eV_of_the_conduction_band_bottom_percent": {"O 2p": 28, "Tb 5d": 1, "Se 4p": 1, "the rest": 70}, "shares_of_the_highest_filled_state_percent": {"O 2p": 98, "the rest": 1}, "shares_of_the_lowest_empty_state_percent": {"O 2p": 25, "Tb 5d": 1, "Se 4p": 1, "the rest": 74}}, "ground_state": {"method": "r²SCAN", "program": "our DFT code", "energy_above_hull_meV_per_atom": 0, "magnetic_order_without_4f_moments": "none"}, "notes_on_the_results": {"notes": ["The highest energy at which K 3p holds most of the states is −10.68 eV, and the next band begins 1.15 eV above that.", "The rest of the states lies in shells that aren't named, such as most elements' outer s, or in no orbital, as between the atoms. At the conduction-band bottom it is so large that the named shells are a poor description. Most metals' empty p shells aren't projected on, so their neighbours' counts and shares take in part of that weight."]}, "run_times": {"this_property": ["Our DFT code, r²SCAN single point with density of states (12 atoms, 144 k-points, 1,008-point k-mesh for the density of states): 9 s on 16 vCPUs (AMD EPYC)."]}}